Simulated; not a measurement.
{"formula": "Y2MnSe4", "space_group": "Fd-3m", "property": "lattice thermal conductivity", "of": {"temperature_K": 300}, "method": {"name": "the phonons' Boltzmann equation with three-phonon, four-phonon and isotope scattering but none by spins, and wave-like tunnelling between branches, on forces from r²SCAN+rVV10", "program": "The DFT code, phono3py 4.13 and FourPhonon 1.3, with our own scripts for the force constants", "known_error": "In our test of r²SCAN near 300 K on 44 crystals that are bonded in three dimensions, it lay typically 13% above single crystals' measured values and 50% above polycrystals', and one in ten was off by a factor of 2. None of those was a metal or a magnet, or held hydrogen."}, "notes": ["The crystal is taken as perfectly ordered, and any mixing of its elements on one kind of site, as in a solid solution, would usually lower the conductivity, and greatly if their masses differ widely.", "The conductivity is a mean over directions, for the perfect lattice as it is at 0 K, whether or not that survives to this temperature.", "The force constants were fitted to the forces in 22 randomly displaced supercells, with Born charges found by perturbation theory with PBEsol+U, on the crystal as relaxed in that, with a U of 3.9 eV on Mn.", "The strongest bonds set the cubic forces' share, which says little of a loosely held atom.", "The carriers' medians are weighted by the heat that each mode carries, and that of the free path needn't be the product of the other two. These medians follow whichever modes still carry the heat, so more scattering can raise them.", "Branches are counted from the lowest at each wavevector.", "The phonons' mesh has 729 wavevectors, and a listed mode's share of the heat is that of all its equivalent wavevectors together. The modes nearest Γ also stand for the longer waves that the mesh misses, so their shares, and those of the lowest frequencies, depend on the mesh.", "Tunnelling between branches is in the conductivity, and is left out of the shares of the heat and of the medians.", "The heat capacity and the diffusivity too are the vibrations' alone.", "Wavevectors q are in the reciprocal axes of the conventional cell.", "The remaining notes are on the crystal's structure and ground state.", "Without a U, the gap in r²SCAN+rVV10 of a compound with moments on an open d shell can be several times too narrow.", "r²SCAN+rVV10 can choose the wrong magnetic order, or give one to a crystal that really has none."], "structure": {"origin_choice": 2, "cell": {"a": 11.53}, "sites": [["Y", "16c", 0, 0, 0], ["Mn", "8b", 0.375, 0.375, 0.375], ["Se", "32e", 0.247, 0.247, 0.247]], "relaxed_in": "r²SCAN+rVV10", "starting_structure": "a calculated one, made by putting other elements into a structure from the Materials Project or the Crystallography Open Database and relaxing it with the learned potential PET-OMat"}, "values": {"conductivity_W_per_m_K": 4.6, "isotopically_pure_conductivity_W_per_m_K": 4.6, "conductivity_in_100_nm_grains_W_per_m_K": 2.4, "frequency_below_which_heat_is_carried_in_100_nm_grains_cm-1": {"50%": 49, "90%": 138}, "percent_of_heat_by_the_lowest_three_branches_in_100_nm_grains": 53, "lattice_thermal_diffusivity_mm2_per_s": 3.2, "isochoric_heat_capacity_MJ_per_m3_K": 1.45, "heat_carriers": {"median_free_path_nm": 93, "median_speed_km_per_s": 2.0, "median_lifetime_ps": 37, "percent_of_heat_capacity_that_carries_half_the_heat": 0.63}, "frequency_below_which_heat_is_carried_cm-1": {"50%": 30, "90%": 93}, "percent_of_heat_by_frequency_cm-1": {"0 to 20": 18, "20 to 40": 44, "40 to 60": 13, "60 to 80": 12, "80 to 100": 5, "100 to 120": 2, "120 to 140": 2, "140 to 160": 2, "over 160": 3}, "percent_of_heat_by_branch": {"1": 22, "2": 30, "3": 19, "4": 2, "5": 2, "6": 9, "7 to 42": 16}, "modes_that_carry_the_most_heat": [{"branch": 3, "at": "q = (1/9, 1/9, 1/9)", "equivalent_wavevectors": 8, "frequency_cm-1": 25, "speed_km_per_s": 4.4, "lifetime_ps": 110, "percent_of_heat": 10.1}, {"branch": 1, "at": "q = (2/9, 0, 0)", "equivalent_wavevectors": 6, "frequency_cm-1": 15, "speed_km_per_s": 2.2, "lifetime_ps": 270, "percent_of_heat": 4.5}, {"branch": 2, "at": "q = (2/9, 0, 0)", "equivalent_wavevectors": 6, "frequency_cm-1": 15, "speed_km_per_s": 2.2, "lifetime_ps": 270, "percent_of_heat": 4.5}, {"branch": 1, "at": "q = (1/9, 1/9, 1/9)", "equivalent_wavevectors": 8, "frequency_cm-1": 11, "speed_km_per_s": 1.9, "lifetime_ps": 220, "percent_of_heat": 3.8}, {"branch": 2, "at": "q = (1/9, 1/9, 1/9)", "equivalent_wavevectors": 8, "frequency_cm-1": 11, "speed_km_per_s": 1.9, "lifetime_ps": 220, "percent_of_heat": 3.8}, {"branch": 3, "at": "q = (2/9, 0, 0)", "equivalent_wavevectors": 6, "frequency_cm-1": 26, "speed_km_per_s": 4.0, "lifetime_ps": 67, "percent_of_heat": 3.6}, {"branch": 2, "at": "q = (2/9, 2/9, 0)", "equivalent_wavevectors": 12, "frequency_cm-1": 21, "speed_km_per_s": 2.2, "lifetime_ps": 120, "percent_of_heat": 3.5}, {"branch": 1, "at": "q = (1/3, 1/9, 1/9)", "equivalent_wavevectors": 24, "frequency_cm-1": 22, "speed_km_per_s": 2.2, "lifetime_ps": 71, "percent_of_heat": 3.5}], "heat_capacity_weighted_anharmonic_linewidth_percent_of_frequency": 1.3, "cubic_forces_at_classical_thermal_displacements_percent_of_harmonic": 20, "four_phonon_percent_of_heat_carrying_phonons_scattering": 9, "tunnelling_percent_of_conductivity": 5}, "ground_state": {"method": "r²SCAN+rVV10", "program": "dft", "energy_above_hull_meV_per_atom": 20, "magnetic_order": "antiferromagnetic"}, "notes_on_the_results": {"notes": ["The forces are those of the antiferromagnetic state that was calculated, at 0 K. Its spins then have less symmetry than the crystal, so the fit averages the force constants over their domains, and misses the harmonic forces by 0.9%. Heat that the spins carry is left out, and so is their scattering of phonons. That scattering would lower the lattice's part, above all where the spins are disordered. In our test at 300 K, MnF₂, MnO and MnTe, and NiO and Fe₂O₃ with a U, came out at 0.7 to 1.4 times their measured conductivities, but Cr₂O₃ at 3.4 times.", "The conductivity would be 10% higher without four-phonon scattering, and unchanged in the relaxation-time approximation.", "Our own correction for the longest sound waves, which phono3py's mesh samples poorly, gives 14% of the conductivity.", "The grains' walls are taken to scatter every phonon. The conductivity in grains includes 0.19 W/(m K) of tunnelling, which was calculated again with the walls' scattering added to the modes' widths.", "Tunnelling isn't calculated again for the mean values without four-phonon scattering and with one isotope of each element, but is held at 0.21 W/(m K).", "By the fitted force constants, the lowest optical mode at Γ is 48 cm⁻¹, with 52% of its kinetic energy on Se and 48% on Y; and the lowest mode of the waves that double the cell, at L, is 36 cm⁻¹, moving the atoms mostly across the wavevector, with 58% of its kinetic energy on Se and 37% on Y. Under 40 cm⁻¹ the fit can be off by tens of cm⁻¹, and can hide a weak instability. A mode can be low because its atoms are heavy, so these shares needn't show which atom is held most loosely.", "A separate calculation of its harmonic spectrum, by frozen waves, found no imaginary mode at its own wavevectors."]}, "run_times": {"this_property": ["Drawing of randomly displaced supercells: 1 s on 4 vCPUs (AMD EPYC).", "r²SCAN+rVV10 single point, 26 runs (spin-polarised): from 43 s (84 atoms, 4 k-points) to 3.3 min (140 atoms, 2×2×2 k-mesh) on 16 vCPUs (AMD EPYC), summing to 40 min.", "PBEsol+U single point (28 atoms, 18 k-points, spin-polarised): 24 s on 4 vCPUs (AMD EPYC).", "PBEsol+U single point (28 atoms, 64 k-points, spin-polarised): 27 s on 16 vCPUs (AMD EPYC).", "PBEsol+U relaxation (28 atoms, 18 k-points, spin-polarised, 4 steps): 20 s on 16 vCPUs (AMD EPYC).", "PBEsol+U single point with band energies, 2 runs (28 atoms, 64 k-points, spin-polarised): 27 s (bands at 5 k-points) and 47 s (bands at 44 k-points) on 16 vCPUs (AMD EPYC).", "PBEsol+U DFPT permittivity and Born charges with their ground state (28 atoms, 36 k-points, further k-points of its own for the field's response, spin-polarised): 3.2 min on 16 vCPUs (AMD EPYC).", "phono3py and FourPhonon, phonon Boltzmann transport with three-phonon scattering and randomly sampled four-phonon processes, after a fit of force constants to given forces (14 atoms, 729 three-phonon q-points): 94 s on 16 vCPUs (AMD EPYC).", "Together these used 13 vCPU-hours."]}}